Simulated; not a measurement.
{"formula": "Ti2Mo4Al3C3", "space_group": "C2/c", "property": "electric field gradients and quadrupole couplings", "method": {"name": "r²SCAN", "program": "dft", "known_error": "In our tests on 74 crystals, 83 quadrupole couplings of various elements lay typically 10% from the measured ones, and within 25% four times in five, though small ones can be far off."}, "notes": ["The gradients are for atoms at rest. Vzz is the tensor's principal value of largest size. A coupling is the size of eQVzz/h, for the isotope's tabulated quadrupole moment Q (Stone, IAEA, INDC(NDS)-0833, 2021). A site's number counts its element's sites in the structure's order."], "values": {"sites": {"Ti": {"Vzz_1e21_V_per_m2": 1.81, "asymmetry": 0.42, "isotope": "49Ti", "quadrupole_coupling_size_MHz": 10.8, "highest_NQR_line_MHz": 2.27}, "Mo1": {"Vzz_1e21_V_per_m2": 2.18, "asymmetry": 0.31, "isotope": "95Mo", "quadrupole_coupling_size_MHz": 1.16, "highest_NQR_line_MHz": 0.341}, "Mo2": {"Vzz_1e21_V_per_m2": 2.05, "asymmetry": 0.37, "isotope": "95Mo", "quadrupole_coupling_size_MHz": 1.09, "highest_NQR_line_MHz": 0.318}, "Al1": {"Vzz_1e21_V_per_m2": -3.95, "asymmetry": 0.18, "Vzz_axis": "at 37° to its shortest bond (to Mo)", "isotope": "27Al", "quadrupole_coupling_size_MHz": 14.0, "highest_NQR_line_MHz": 4.18}, "Al2": {"Vzz_1e21_V_per_m2": -3.92, "asymmetry": 0.16, "Vzz_axis": "at 37° to its shortest bond (to Mo)", "isotope": "27Al", "quadrupole_coupling_size_MHz": 13.9, "highest_NQR_line_MHz": 4.15}, "C1": {"Vzz_1e21_V_per_m2": -0.18, "asymmetry": 0.55}, "C2": {"Vzz_1e21_V_per_m2": 0.25, "asymmetry": 0.09}}}, "structure": {"cell": {"a": 9.036, "b": 5.227, "c": 13.847, "beta": 102.55}, "sites": [["Ti", "8f", 0.0539, 0.0841, 0.9095], ["Mo", "8f", 0.1118, 0.4174, 0.0862], ["Mo", "8f", 0.2211, 0.4164, 0.4138], ["Al", "4e", 0, 0.5671, 0.25], ["Al", "8f", 0.1749, 0.0915, 0.2499], ["C", "4c", 0.25, 0.25, 0], ["C", "8f", 0.0819, 0.2451, 0.5]], "relaxed_in": "r²SCAN", "starting_structure": "a calculated one from the Open Quantum Materials Database"}, "ground_state": {"method": "r²SCAN", "program": "dft", "energy_above_hull_meV_per_atom": 100, "magnetic_order": "none"}, "notes_on_the_results": {"notes": ["By Löwdin's projections, Al1's p orbital along the axis of Vzz holds 0.96 electrons, and the two across it 0.67 each on average; Al2's p orbital along the axis of Vzz holds 0.96 electrons, and the two across it 0.67 each on average. These counts move charge from anions to cations, so they compare only between sites with like neighbours, and to about 0.03 electron. In our tests such counts followed large changes of a gradient, but not always those of about 10%.", "At Ti, Mo1, Mo2, C1 and C2, a coarser mesh of k-points may change the gradient by up to a quarter, or by 0.04 × 10²¹ V/m² where it is small."]}, "run_times": {"this_property": ["r²SCAN single point with electric field gradients, 2 runs (24 atoms): 18 s (300 k-points) and 19 s (576 k-points) on 16 vCPUs (AMD EPYC).", "r²SCAN single point (24 atoms, 300 k-points): 17 s on 16 vCPUs (AMD EPYC).", "Together these used 14 vCPU-minutes."]}}